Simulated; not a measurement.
{"material": "Ni₃Ge on 6H-SiC(000-1)", "family": "contacts to silicon carbide", "design": {"semiconductor": "6H-SiC", "face": "(000-1)", "contact": "Ni3Ge"}, "name": "Ni₃Ge on 6H-SiC(000-1)", "semiconductor": "6H-SiC", "semiconductor_face": "(000-1)", "contact": "Ni3Ge", "contact_structure": "Cu₃Au type", "contact_space_group": "Pm-3m", "spin": "none, so any magnetic order is left out", "terminating_element": null, "segregated_element": null, "method": "Periodic cells of alternating semiconductor and contact, each with two interfaces and its own orientation of the contact, which takes the strain. The learned potential PET-MAD chose each cell's endings and arrangement. Our DFT code then relaxed all but the semiconductor's middle in r²SCAN (PAW, 480 eV). A barrier joins r²SCAN's Fermi level to the bulk's HSE06 band edges through the electrostatic potential in that middle, with spin–orbit coupling in the valence edge. It is the named face's, and the interface energy is the mean of that face's and the opposite one's. The interface energy is against the bulk semiconductor and the strained contact, whose strain energy is the learned potential's, at the chemical potentials given, which are in the middle of any range that is left free, and against the pure element for any added atoms. That with no reservoir has each cell at the potentials that favour it least, of those that the two crystals allow. A relaxation has settled once its forces are under 0.12 eV/Å and the next step promises under 0.03 eV, or once they are under 0.35 eV/Å and two steps have gained under 0.03 eV.", "check_against_measurements": {"summary": "This method failed its comparison with measurements on such contacts. Against 8 published barriers of cleanly laid or reacted contacts on bare 6H-SiC, it was 0.39 eV off (root mean square), and 0.18 eV too high on average. Seven more, on oxygen-covered 3C-SiC, were 0.71 eV too low. Over all 15, the difference between two contacts was 0.51 eV off, which is worse than the 0.41 eV of predicting none, and had the right sign in only 12 of 23 pairs that differ by 0.2 eV or more. Most compounds, and interface energies, are unchecked. The calculated gaps are 0.11 to 0.14 eV under the measured ones in Hara's thesis (Kyoto University). So these values are this method's, and aren't known to be a real contact's.", "properties": {}}, "notes": ["with one cell, the barrier is that of the arrangement found, and another search could give a different one", "on this polar face the barrier is rough, as the potential's slope in the semiconductor's middle is followed in a straight line to the face", "every interface is clean and at 0 K; the search lets the outer 3 to 4 Å of each crystal mix, which for a reactive metal can take up most or all of the contact, as that may be only 11 Å thick", "the search is short and can miss the lowest arrangement, and the barriers have no image lowering or band bending", "the k-mesh is shifted to leave out the zone's centre, so states at a band's very edge aren't sampled; a negative barrier means that the Fermi level lies in the band, and its size is rough", "VASP supplied the band edges' small steps from the k-mesh to the true extrema, and the spin–orbit shift", "the search could add or remove outer atoms, so the element that meets the contact needn't be the one that usually ends this face"], "electron_barrier_eV": 0.77, "hole_barrier_eV": 2.14, "hse06_band_gap_eV": 2.91, "interface_energy_J_per_m2": 1.11, "interface_energy_with_no_reservoir_J_per_m2": 1.64, "values_are": "means over the cells", "cells_without_a_result": 0, "barrier_standard_error_eV": 0.27, "barrier_standard_error_is": "from the 0.27 eV by which such a contact's cells usually scatter", "chemical_potentials_against_the_elements_eV": {"Si": -0.36, "C": -0.36, "Ni": -0.16, "Ge": -0.49}, "cells": [{"contact_face": "(100)", "contact_strains_percent": [6.7, 2.6], "area_angstrom2": 41.0, "formula": "C40Ge12Ni42Si45", "electron_barrier_eV": 0.77, "hole_barrier_eV": 2.14, "interface_energy_J_per_m2": 1.11, "rough_electron_barrier_at_the_opposite_face_eV": 1.02, "k_mesh": [6, 4, 1], "largest_force_eV_per_angstrom": 0.056, "relaxation_settled": true, "thickest_mixed_layer_angstrom": 0.0, "contact_atoms": 54, "contact_atoms_over_3.6_angstrom_from_the_semiconductors": 34, "structure_from_the_learned_potential": {"lattice_angstrom": [[4.615, 2.664, 0.0], [-6.153, 5.329, 0.0], [-4.682, 1.664, 36.745]], "species": ["Ni", "Ni", "Ge", "Ge", "Ni", "Ge", "Ni", "Ni", "Ni", "Ni", "Ni", "Ni", "Si", "Si", "Si", "Si", "Si", "C", "C", "C", "C", "C", "Si", "Si", "Si", "Si", "Si", "C", "C", "C", "C", "C", "Si", "Si", "Si", "Si", "Si", "C", "C", "C", "C", "C", "Si", "Si", "Si", "Si", "Si", "C", "C", "C", "C", "C", "Si", "Si", "Si", "Si", "Si", "C", "C", "C", "C", "C", "Si", "Si", "Si", "Si", "Si", "C", "C", "C", "C", "C", "Si", "Si", "Si", "Si", "Si", "C", "C", "C", "C", "C", "Si", "Si", "Si", "Si", "Si", "C", "C", "C", "C", "C", "Si", "Si", "Si", "Si", "Si", "Ni", "Ni", "Ni", "Ni", "Ni", "Ni", "Ge", "Ni", "Ni", "Ge", "Ge", "Ni", "Ni", "Ni", "Ni", "Ni", "Ni", "Ni", "Ge", "Ni", "Ge", "Ni", "Ge", "Ni", "Ni", "Ni", "Ni", "Ni", "Ni", "Ni", "Ge", "Ni", "Ge", "Ni", "Ge", "Ni", "Ni", "Ni", "Ni", "Ni", "Ni", "Ni"], "cartesian_positions_angstrom": [[0.104, 1.005, -13.877], [1.252, 4.638, -13.859], [2.365, 2.32, -13.861], [-4.699, 4.166, -13.859], [-2.682, 5.343, -13.837], [-1.3, 3.119, -13.822], [-0.737, 4.962, -12.482], [-1.961, 7.135, -12.396], [0.575, 2.875, -12.359], [2.989, 3.973, -12.072], [-4.394, 6.014, -11.988], [-3.078, 3.625, -11.948], [1.47, 4.427, -10.447], [0.016, 1.785, -10.423], [-1.521, 4.468, -10.398], [-4.662, 4.406, -10.379], [-3.044, 7.097, -10.386], [3.063, 3.557, -9.814], [-3.092, 3.546, -9.782], [-4.617, 6.207, -9.777], [-0.018, 3.546, -9.736], [-1.548, 6.208, -9.694], [3.073, 3.565, -7.894], [-3.077, 3.551, -7.88], [-4.611, 6.214, -7.875], [0.002, 3.551, -7.856], [-1.54, 6.218, -7.829], [1.548, 2.663, -7.262], [-1.542, 2.666, -7.257], [-0.004, 0.014, -7.256], [-3.082, 5.322, -7.247], [0.007, 5.329, -7.241], [-3.079, 5.326, -5.348], [-1.54, 2.664, -5.354], [0.006, 5.33, -5.346], [-0.001, 0.007, -5.353], [1.543, 2.664, -5.356], [1.538, 0.889, -4.723], [-3.074, 3.552, -4.719], [-1.538, 6.219, -4.726], [3.076, 3.554, -4.723], [0.002, 3.55, -4.726], [1.538, 0.888, -2.831], [-3.077, 3.553, -2.831], [-1.538, 6.217, -2.831], [3.077, 3.553, -2.831], [0.0, 3.553, -2.831], [0.0, 1.776, -2.204], [-4.615, 4.441, -2.204], [-3.077, 7.105, -2.204], [1.538, 4.441, -2.204], [-1.538, 4.441, -2.204], [0.0, 1.776, -0.317], [-4.615, 4.441, -0.317], [-3.077, 7.105, -0.317], [1.538, 4.441, -0.317], [-1.538, 4.441, -0.317], [-3.077, 5.329, 0.307], [-1.538, 2.664, 0.307], [0.0, 5.329, 0.307], [0.0, 0.0, 0.307], [1.538, 2.664, 0.307], [-3.077, 5.329, 2.2], [-1.538, 2.664, 2.2], [0.0, 5.329, 2.2], [0.0, 0.0, 2.2], [1.538, 2.664, 2.2], [0.0, 1.776, 2.831], [-4.615, 4.441, 2.831], [-3.077, 7.105, 2.831], [1.538, 4.441, 2.831], [-1.538, 4.441, 2.831], [-0.002, 1.777, 4.702], [-4.609, 4.435, 4.725], [-3.075, 7.101, 4.702], [1.538, 4.447, 4.725], [-1.547, 4.434, 4.712], [1.536, 0.895, 5.334], [-3.07, 3.555, 5.413], [-1.54, 6.205, 5.333], [3.082, 3.544, 5.334], [-0.009, 3.554, 5.333], [-1.542, 6.195, 7.203], [-0.018, 3.556, 7.203], [3.092, 3.526, 7.205], [1.524, 0.91, 7.205], [-3.065, 3.556, 7.344], [1.516, 2.713, 7.819], [-1.506, 7.945, 7.82], [-0.017, 5.316, 7.876], [-3.106, 5.4, 7.904], [-1.489, 2.599, 7.904], [1.355, 3.029, 9.673], [-1.317, 7.647, 9.675], [-3.369, 5.894, 9.753], [-1.191, 2.12, 9.756], [-0.03, 5.31, 9.776], [0.769, 1.348, 10.959], [3.089, 2.649, 10.971], [-4.148, 4.4, 11.118], [1.743, 4.856, 11.127], [-0.478, 3.593, 11.179], [-1.745, 5.781, 11.187], [-2.322, 3.985, 12.807], [-0.996, 1.725, 12.802], [-3.643, 6.247, 12.802], [-1.269, 7.578, 12.878], [1.295, 3.087, 12.878], [0.032, 5.344, 12.881], [0.771, 1.333, 14.556], [-4.084, 4.457, 14.524], [-1.805, 5.76, 14.465], [-0.525, 3.535, 14.492], [1.816, 4.89, 14.497], [3.082, 2.656, 14.504], [-1.298, 7.523, 16.196], [-3.543, 6.23, 16.196], [-2.295, 3.998, 16.192], [-0.004, 5.321, 16.169], [1.305, 3.128, 16.196], [-1.052, 1.76, 16.195], [0.778, 1.327, 17.804], [-4.096, 4.424, 17.839], [-1.797, 5.776, 17.903], [-0.507, 3.557, 17.84], [1.807, 4.876, 17.898], [3.082, 2.664, 17.93], [-1.229, 7.574, 19.546], [-3.662, 6.181, 19.546], [-2.297, 3.993, 19.537], [0.004, 5.317, 19.538], [1.242, 3.073, 19.549], [-0.936, 1.811, 19.544], [0.762, 1.316, 21.372], [-4.099, 4.458, 21.263], [-1.777, 5.754, 21.154], [-0.508, 3.524, 21.294], [1.798, 4.89, 21.138], [3.091, 2.659, 21.108]]}, "structure_relaxed_in_r2scan": {"lattice_angstrom": [[4.615, 2.664, 0.0], [-6.153, 5.329, 0.0], [-4.617, 1.675, 36.757]], "species": ["Ni", "Ni", "Ge", "Ge", "Ni", "Ge", "Ni", "Ni", "Ni", "Ni", "Ni", "Ni", "Si", "Si", "Si", "Si", "Si", "C", "C", "C", "C", "C", "Si", "Si", "Si", "Si", "Si", "C", "C", "C", "C", "C", "Si", "Si", "Si", "Si", "Si", "C", "C", "C", "C", "C", "Si", "Si", "Si", "Si", "Si", "C", "C", "C", "C", "C", "Si", "Si", "Si", "Si", "Si", "C", "C", "C", "C", "C", "Si", "Si", "Si", "Si", "Si", "C", "C", "C", "C", "C", "Si", "Si", "Si", "Si", "Si", "C", "C", "C", "C", "C", "Si", "Si", "Si", "Si", "Si", "C", "C", "C", "C", "C", "Si", "Si", "Si", "Si", "Si", "Ni", "Ni", "Ni", "Ni", "Ni", "Ni", "Ge", "Ni", "Ni", "Ge", "Ge", "Ni", "Ni", "Ni", "Ni", "Ni", "Ni", "Ni", "Ge", "Ni", "Ge", "Ni", "Ge", "Ni", "Ni", "Ni", "Ni", "Ni", "Ni", "Ni", "Ge", "Ni", "Ge", "Ni", "Ge", "Ni", "Ni", "Ni", "Ni", "Ni", "Ni", "Ni"], "cartesian_positions_angstrom": [[0.062, 1.005, -13.918], [1.175, 4.627, -13.882], [2.274, 2.313, -13.893], [-4.748, 4.169, -13.844], [-2.739, 5.316, -13.864], [-1.372, 3.113, -13.847], [-0.8, 4.964, -12.505], [-2.075, 7.145, -12.472], [0.515, 2.856, -12.386], [2.932, 4.025, -12.122], [-4.436, 5.969, -12.002], [-3.094, 3.612, -11.94], [1.485, 4.417, -10.425], [0.017, 1.798, -10.428], [-1.497, 4.473, -10.4], [-4.646, 4.406, -10.365], [-3.01, 7.089, -10.406], [3.081, 3.544, -9.802], [-3.066, 3.546, -9.776], [-4.601, 6.221, -9.788], [-0.011, 3.549, -9.714], [-1.527, 6.205, -9.682], [3.082, 3.56, -7.893], [-3.066, 3.552, -7.882], [-4.601, 6.216, -7.885], [0.008, 3.552, -7.849], [-1.528, 6.216, -7.828], [1.554, 2.662, -7.254], [-1.534, 2.663, -7.248], [0.008, 0.012, -7.251], [-3.074, 5.324, -7.243], [0.018, 5.331, -7.23], [-3.076, 5.326, -5.349], [-1.536, 2.663, -5.352], [0.01, 5.33, -5.343], [0.004, 0.008, -5.353], [1.548, 2.663, -5.355], [1.542, 0.889, -4.718], [-3.071, 3.553, -4.713], [-1.536, 6.219, -4.722], [3.08, 3.554, -4.718], [0.005, 3.55, -4.721], [1.538, 0.888, -2.831], [-3.077, 3.553, -2.831], [-1.538, 6.217, -2.831], [3.077, 3.553, -2.831], [0.0, 3.553, -2.831], [0.0, 1.776, -2.204], [-4.615, 4.441, -2.204], [-3.077, 7.105, -2.204], [1.538, 4.441, -2.204], [-1.538, 4.441, -2.204], [0.0, 1.776, -0.317], [-4.615, 4.441, -0.317], [-3.077, 7.105, -0.317], [1.538, 4.441, -0.317], [-1.538, 4.441, -0.317], [-3.077, 5.329, 0.307], [-1.538, 2.664, 0.307], [0.0, 5.329, 0.307], [0.0, 0.0, 0.307], [1.538, 2.664, 0.307], [-3.077, 5.329, 2.2], [-1.538, 2.664, 2.2], [0.0, 5.329, 2.2], [0.0, 0.0, 2.2], [1.538, 2.664, 2.2], [0.0, 1.776, 2.831], [-4.615, 4.441, 2.831], [-3.077, 7.105, 2.831], [1.538, 4.441, 2.831], [-1.538, 4.441, 2.831], [-0.002, 1.779, 4.706], [-4.61, 4.436, 4.732], [-3.075, 7.101, 4.706], [1.537, 4.448, 4.732], [-1.548, 4.434, 4.715], [1.536, 0.897, 5.331], [-3.069, 3.557, 5.414], [-1.542, 6.202, 5.331], [3.084, 3.545, 5.33], [-0.014, 3.556, 5.331], [-1.543, 6.197, 7.207], [-0.018, 3.556, 7.207], [3.09, 3.529, 7.205], [1.524, 0.909, 7.206], [-3.07, 3.555, 7.359], [1.514, 2.716, 7.808], [-1.506, 7.943, 7.808], [-0.022, 5.314, 7.884], [-3.11, 5.407, 7.912], [-1.486, 2.595, 7.912], [1.364, 3.017, 9.659], [-1.324, 7.659, 9.66], [-3.372, 5.9, 9.771], [-1.187, 2.121, 9.771], [-0.027, 5.311, 9.787], [0.784, 1.342, 10.941], [3.094, 2.669, 10.954], [-4.138, 4.394, 11.134], [1.744, 4.866, 11.14], [-0.468, 3.598, 11.183], [-1.735, 5.793, 11.188], [-2.312, 3.99, 12.812], [-0.982, 1.733, 12.807], [-3.64, 6.246, 12.807], [-1.261, 7.583, 12.877], [1.293, 3.086, 12.876], [0.025, 5.342, 12.901], [0.774, 1.335, 14.572], [-4.077, 4.466, 14.529], [-1.807, 5.764, 14.475], [-0.524, 3.532, 14.506], [1.822, 4.892, 14.494], [3.084, 2.658, 14.495], [-1.309, 7.519, 16.207], [-3.541, 6.242, 16.202], [-2.297, 3.998, 16.197], [0.002, 5.325, 16.16], [1.322, 3.135, 16.206], [-1.057, 1.752, 16.198], [0.778, 1.33, 17.8], [-4.103, 4.42, 17.836], [-1.798, 5.773, 17.901], [-0.5, 3.562, 17.826], [1.808, 4.882, 17.906], [3.084, 2.67, 17.942], [-1.217, 7.583, 19.547], [-3.658, 6.183, 19.534], [-2.289, 3.998, 19.542], [-0.004, 5.31, 19.544], [1.221, 3.064, 19.554], [-0.933, 1.821, 19.541], [0.762, 1.325, 21.375], [-4.085, 4.471, 21.246], [-1.771, 5.77, 21.154], [-0.526, 3.519, 21.317], [1.796, 4.876, 21.121], [3.084, 2.658, 21.09]]}}], "notes_on_the_results": {"notes": ["the search could add or remove atoms at the chemical potentials given, as if from a reservoir, and the interface energy includes what that gained; had the two crystals been their only source, with pure elements left over, the same cells would give 1.64 J/m², or less if those elements reacted in turn"]}, "run_times": ["structure search with the learned potential PET-MAD, 3 runs (79 to 211 atoms): 391 to 885 s each on 16 vCPUs (AMD EPYC, Intel Xeon).", "r²SCAN relaxation in our DFT code (139 atoms): 222 s on 16 vCPUs (Intel Xeon).", "r²SCAN single point in our DFT code (139 atoms): 852 s on 16 vCPUs (AMD EPYC)."]}